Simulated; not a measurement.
{"formula": "RbNaIn4", "space_group": "P6/mmm", "property": "electric field gradients and quadrupole couplings", "method": {"name": "r²SCAN", "program": "dft", "known_error": "In our tests on 74 crystals, 83 quadrupole couplings of various elements lay typically 10% from the measured ones, and within 25% four times in five, though small ones can be far off."}, "notes": ["The gradients are for atoms at rest. Vzz is the tensor's principal value of largest size. A coupling is the size of eQVzz/h, for the isotope's tabulated quadrupole moment Q (Stone, IAEA, INDC(NDS)-0833, 2021).", "Spin–orbit coupling is left out, which can move the gradients at and beside In. In our tests it moved some heavy elements' by next to nothing, and Bi's in Bi₂Se₃ by over half."], "caution": "Some of these results are doubtful; see the notes after them.", "values": {"sites": {"Rb": {"Vzz_1e21_V_per_m2": -1.44, "asymmetry": 0.0, "isotope": "87Rb", "quadrupole_coupling_size_MHz": 4.64, "highest_NQR_line_MHz": 2.32}, "Na": {"Vzz_1e21_V_per_m2": 0.28, "asymmetry": 0.0, "isotope": "23Na", "quadrupole_coupling_size_MHz": 0.706, "highest_NQR_line_MHz": 0.353}, "In": {"Vzz_1e21_V_per_m2": 13.9, "asymmetry": 0.0, "Vzz_axis": "along c", "isotope": "115In", "quadrupole_coupling_size_MHz": 259, "highest_NQR_line_MHz": 43.2}}}, "structure": {"cell": {"a": 5.045, "c": 8.76}, "sites": [["Rb", "1a", 0, 0, 0], ["Na", "1b", 0, 0, 0.5], ["In", "4h", "1/3", "2/3", 0.3102]], "relaxed_in": "r²SCAN", "starting_structure": "a guess, made by putting other elements into another crystal's structure, and relaxing or resizing it with learned potentials"}, "ground_state": {"method": "r²SCAN", "program": "dft", "energy_above_hull_meV_per_atom": 19, "magnetic_order": "none"}, "notes_on_the_results": {"notes": ["By Löwdin's projections, In's p orbital along the axis of Vzz holds 0.63 electrons, and the two across it 0.78 each on average. These counts move charge from anions to cations, so they compare only between sites with like neighbours, and to about 0.03 electron. In our tests an imbalance of under 0.2 electron followed the gradient poorly.", "At Rb and Na, a coarser mesh of k-points may change the gradient by up to a quarter, or by 0.04 × 10²¹ V/m² where it is small."]}, "run_times": {"this_property": ["r²SCAN single point with electric field gradients (6 atoms, 2,560 k-points): 9 s on 16 vCPUs (Intel Xeon).", "r²SCAN single point with electric field gradients (6 atoms, 1,352 k-points): 25 s on 4 vCPUs (Intel Xeon).", "r²SCAN single point (6 atoms, 600 k-points): 23 s on 4 vCPUs (Intel Xeon).", "Together these used 5.6 vCPU-minutes."]}}